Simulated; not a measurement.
{"formula": "Sc3Au2In3", "space_group": "P-62m", "property": "plasma frequency and Fermi velocity", "method": {"name": "r²SCAN", "program": "The DFT code and BoltzTraP2 26.3.1", "known_error": "In our tests on 28 metals, its plasma frequencies missed the measured ones by 13% in the median and were mostly too high, most of all in the magnets Fe and FeSn, at 1.7 and 2.6 times the measured."}, "notes": ["BoltzTraP2 interpolated the bands from 266 irreducible k-points. The sums over the Fermi surface are at 300 K, without spin–orbit coupling. The plasma frequency is Drude's, unscreened. All electrons are taken to have one mean free path λ, which isn't calculated. Correlations that make electrons heavier are left out."], "structure": {"cell": {"a": 7.557, "c": 3.411}, "sites": [["Sc", "3f", 0.4125, 0, 0], ["Au", "2d", "1/3", "2/3", 0.5], ["In", "3g", 0.7666, 0, 0.5]], "relaxed_in": "r²SCAN", "starting_structure": "a calculated one from the Open Quantum Materials Database"}, "values": {"plasma_frequency_eV": 4.03, "rms_fermi_velocity_1e5_m_per_s": 5.25, "resistivity_times_mean_free_path_1e-16_ohm_m2": 16.6, "lowest_plasma_frequency_eV": 2.97, "highest_plasma_frequency_eV": 5.57, "resistivity_times_mean_free_path_along_best_axis_1e-16_ohm_m2": 9.87, "resistivity_times_mean_free_path_along_worst_axis_1e-16_ohm_m2": 25.3}, "ground_state": {"method": "r²SCAN", "program": "dft", "energy_above_hull_meV_per_atom": 0, "magnetic_order": "none"}, "notes_on_the_results": {"notes": ["The plasma frequency is 2.97 eV in the ab plane and 5.57 along c, with a root mean square of 4.03. On their own k-mesh, these sums have 0.48 states per eV and atom at the Fermi level.", "The resistivity times λ is 25.3 × 10⁻¹⁶ Ω m² in the ab plane and 9.87 along c, with a harmonic mean of 16.6."]}, "run_times": {"this_property": ["r²SCAN single point with band energies, 2 runs (8 atoms, 324 k-points): 27 s (bands at 56 k-points) and 35 s (bands at 120 k-points) on 4 vCPUs (AMD EPYC).", "r²SCAN single point with band energies, 3 runs (8 atoms, 324 k-points): from 16 s (bands at 266 k-points) to 22 s (bands at 320 k-points) on 16 vCPUs (AMD EPYC), summing to 60 s.", "BoltzTraP2, band interpolation and Boltzmann transport, 3 runs (8 atoms, 7 bands): from 5 s (120 irreducible k-points) to 6 s (266 irreducible k-points) on 4 vCPUs (Intel Xeon), summing to 17 s.", "Together these used 21 vCPU-minutes."]}}